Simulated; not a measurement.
{"molecule": "AlMe(SMe)", "what": "The cross section and rate for the ionisation of (methanethiolato)(methyl)aluminium by electrons, with its polarisability, in the gas", "formula": "C2H6AlS", "ligands": {"Me": "methyl", "SMe": "methanethiolato"}, "about": "Each species is calculated as one molecule in vacuum, in its lowest form found. Molecules are chosen to fill series, and some have never been made.", "series": ["The ions of MMe(SMe), in the gas", "The ions of Al(SMe)X, in the gas", "The ions of AlMeX, in the gas"], "method": {"structure": "The lowest form found of the neutral, a doublet, from starts that the learned potential OrbMol-v2 proposed. It was relaxed in ωB97X-D3(BJ), in PySCF.", "cross_section": "The binary-encounter-Bethe (BEB) model of Kim and Rudd (Phys. Rev. A 50, 3954), a formula with no fitted constant, on the binding and kinetic energies of Hartree–Fock orbitals from PySCF 2.15.1. Those are in def2-TZVP. The level with the largest share (96%) of the orbital that ωB97X-D3(BJ)'s ion lacks is moved to ωB97M-V's vertical ionisation energy, as is any that lies above that, and the others keep Hartree–Fock's energies, which are often too deep. The rates depend strongly on those levels, so they're rougher than the peak. It's the total over all the ions that a collision gives, but leaves out excitation followed by autoionisation. Orbitals of like energies are listed together. Atoms beyond Ne have that basis uncontracted, and SBKJC core potentials, after Huo and Kim (Chem. Phys. Lett. 319, 576). Ionisation from those cores is left out.", "on_G₀W₀'s_levels": "The same sum, on ωB97X-D3(BJ)'s orbitals in that basis, with their binding energies from PySCF's G₀W₀ (density-fitted, by analytic continuation), and with no level moved. Each estimates a band of the photoelectron spectrum, without spin–orbit coupling, though beyond about 20 eV a real band often breaks up into satellites. Levels that DFT puts deeper than 40 eV only keep DFT's energies, and are marked so. A level's make-up is Löwdin's, in the free atoms' orbitals. Each spin has levels of its own, which only roughly stand for the ion's multiplets.", "dipole_and_polarisability": "ωB97M-V without its VV10 term, in PySCF, with all electrons in x2c-TZVPPall and diffuse functions. The polarisability is the electronic part alone, from the dipole in small static fields."}, "checks_against_measurements": ["On 13 measured peak cross sections of main-group molecules (etchants, CO2 and halides of Si, Ga, Ge and Sn), BEB on Hartree–Fock's levels is off by a mean of 1.54 Å² (20.6%), and it misses the limits that were set beforehand (20% in values, 50% in their differences, and 85% of those with the right sign). Its mean signed error is -9.8%, and its largest is 3.71 Å². Its differences between related molecules are 38% off, and 10 of the 11 that are clearly not zero have the right sign. On those 13, BEB on G₀W₀'s levels is off by 22.7%, and misses the limits too. On 7 more (alcohols, oxides of nitrogen and C2H2), which are too few to judge, the two are off by 12.5% and 20.6%, or 16.1% and 19.5% with a rough value for SiMe4.", "The rates, and the cross sections away from the peak, aren't checked.", "On 240 measured photoelectron bands up to 20 eV, of 50 small closed-shell molecules with no metal (matched in order), G₀W₀ is off by a mean of 0.24 eV (1.6%) and at most 1.0 eV, which passes the limit of 3% that was set beforehand. On 58 measured first bands of closed shells, many with heavy atoms, G₀W₀ is off by a mean of 0.15 eV (1.3%) and at most 0.5 eV, which passes the limit of 3% that was set beforehand. Radicals' aren't checked.", "On 16 measured polarisabilities (of hydrides, halides, three metallocenes and OsO4), ωB97M-V is off by a mean of 0.31 Å³ (3.6%), which passes the limit of 6% that was set beforehand, as do its trends. It had no case like this one, so this counts as unchecked."], "vertical_ionisation_energy_eV": {"ωB97M-V": 7.18, "PBE0-D3(BJ)": 7.35, "r²SCAN-D4": 7.37, "B2GP-PLYP-D3(BJ)": 7.26, "CCSD(T)": 7.29}, "Hartree–Fock_orbitals_[binding_eV,kinetic_eV,electrons]": [[8.0, 13.4, 1, "moved to the ionisation energy"], [9.6, 18.6, 2], [10.4, 22.0, 1], [11.0, 22.7, 1], [12.0, 21.8, 1], [12.6, 22.7, 1], [13.7, 22.6, 1], [14.2, 20.9, 1], [14.8, 24.8, 4], [16.1, 24.4, 4], [22.9, 22.0, 2], [25.0, 31.9, 2], [27.8, 24.1, 2], [305.4, 435.9, 4]], "BEB_cross_section_Å²": {"8 eV": 0.196, "10 eV": 0.739, "12 eV": 1.7, "15 eV": 3.38, "20 eV": 6.55, "30 eV": 10.5, "50 eV": 13.1, "70 eV": 13.2, "100 eV": 12.4, "200 eV": 9.27, "500 eV": 5.21, "1000 eV": 3.1}, "its_peak": {"eV": 62, "Å²": 13.3}, "BEB_rate_coefficient_for_Maxwellian_electrons_m³_per_s": {"kT = 2 eV": {"value": 9.7e-16, "with_the_methods'_highest_and_lowest_ionisation_energies": [8.9e-16, 9.7e-16]}, "kT = 3 eV": {"value": 5.4e-15, "with_the_methods'_highest_and_lowest_ionisation_energies": [5.1e-15, 5.4e-15]}, "kT = 5 eV": {"value": 2.7e-14, "with_the_methods'_highest_and_lowest_ionisation_energies": [2.6e-14, 2.7e-14]}, "kT = 10 eV": {"value": 1.1e-13, "with_the_methods'_highest_and_lowest_ionisation_energies": [1.1e-13, 1.1e-13]}}, "on_G₀W₀'s_levels": {"G₀W₀_levels_[binding_eV,kinetic_eV,electrons,make-up]": [[7.6, 14.1, 1, "42% Al 3p, 29% Al 3s"], [9.3, 19.0, 2, "84% S 3p"], [10.0, 22.7, 1, "52% S 3p, 28% C 2p"], [10.4, 23.4, 1, "49% S 3p, 30% C 2p"], [11.6, 22.1, 1, "42% C 2p, 30% S 3p"], [12.0, 22.6, 1, "38% C 2p, 32% S 3p"], [13.1, 23.2, 1, "43% C 2p, 27% S 3p"], [13.4, 22.1, 1, "45% C 2p, 20% S 3p"], [14.1, 25.1, 4, "58% C 2p, 35% H 1s"], [15.0, 24.9, 3, "56% C 2p, 31% H 1s"], [15.1, 22.7, 1, "51% C 2p, 25% H 1s"], [20.1, 23.4, 2, "38% S 3s"], [22.1, 32.6, 2, "52% C 2s, 38% H 1s"], [24.0, 23.7, 2, "34% C 2s, 32% S 3s"], [279.5, 435.5, 4, "99% C 1s", "DFT's"]], "BEB_cross_section_Å²": {"8 eV": 0.0699, "10 eV": 0.623, "12 eV": 1.7, "15 eV": 3.64, "20 eV": 7.12, "30 eV": 11.4, "50 eV": 14.2, "70 eV": 14.3, "100 eV": 13.3, "200 eV": 9.92, "500 eV": 5.55, "1000 eV": 3.3}, "its_peak": {"eV": 60, "Å²": 14.4}, "BEB_rate_coefficient_for_Maxwellian_electrons_m³_per_s": {"kT = 2 eV": 8.9e-16, "kT = 3 eV": 5.4e-15, "kT = 5 eV": 2.8e-14, "kT = 10 eV": 1.2e-13}, "agreement": "Its first level, at 7.64 eV, is 6% above ωB97M-V's vertical ionisation energy. Its peak is 8% above that on Hartree–Fock's levels, and its rate at kT = 3 eV is within 1% of theirs."}, "in_ωB97M-V": {"dipole_moment_D": 1.38, "mean_polarisability_Å³": 13.3}, "atoms_in_ωB97X-D3(BJ)_Å": "Al 0.000 0.000 0.000; C 1.623 -0.503 -0.989; H 2.297 0.355 -1.070; H 2.154 -1.311 -0.478; H 1.384 -0.856 -1.996; C -1.587 2.136 1.715; S 0.019 2.006 0.863; H -2.410 1.888 1.047; H -1.616 1.486 2.588; H -1.697 3.170 2.041", "run_times": ["ωB97X-D3(BJ) relaxations of a neutral species, with its vibrations, and its single points in four functionals and with spin–orbit coupling, and its ions at that structure, its Hartree–Fock orbitals and its dipole in small fields, in PySCF (10 atoms): 704 s on 4 vCPUs (AMD EPYC).", "ωB97X-D3(BJ) single points of a neutral and its cation, with the neutral's Hartree–Fock orbitals and G0W0 levels, in PySCF (10 atoms): 82 s on 4 vCPUs (Intel Xeon)."]}